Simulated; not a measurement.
{"formula": "KNa3In9", "space_group": "Cmce", "property": "Bader charges", "method": {"name": "r²SCAN, with Bader's analysis of the density", "program": "our DFT code", "known_error": "In our tests on over 100 crystals, our DFT code's and VASP's mean charges of an element differed by 0.01 e in the median, and by about 0.3 e at most, in perchlorates, where our DFT code's match a calculation with all the electrons."}, "notes": ["Sites are numbered by element in the order of the structure's list, and are given only where an element's atoms differ by 0.05 e or more.", "A Bader charge is not an oxidation state: in a salt it's usually smaller, and in an alloy it also counts how the atoms share the space.", "Our own script averages the atoms' charges, and gives any maximum of the density on a bond between two like atoms of a non-metal or metalloid to those atoms."], "caution": "The crystal's structure or ground state is in some doubt; see the notes after the results.", "values": {"mean_charges_e": {"K": 0.75, "Na": 0.81, "In": -0.35}, "charges_of_unlike_sites_e": {"In1": -0.43, "In2": -0.44, "In3": -0.4, "In4": -0.35, "In5": -0.37, "In6": -0.27, "In7": -0.31}, "mean_basin_volumes_Å3": {"K": 23.4, "Na": 10.8, "In": 34.2}}, "structure": {"cell": {"a": 9.986, "b": 16.602, "c": 17.562}, "sites": [["K", "8f", 0, 0.033, 0.1622], ["Na", "8e", 0.25, 0.3815, 0.25], ["Na", "16g", 0.1932, 0.2322, 0.0894], ["In", "8e", 0.25, 0.163, 0.25], ["In", "8f", 0, 0.1029, 0.6387], ["In", "8f", 0, 0.163, 0.4779], ["In", "8f", 0, 0.1741, 0.9137], ["In", "8f", 0, 0.2418, 0.7534], ["In", "16g", 0.1515, 0.0576, 0.3698], ["In", "16g", 0.2409, 0.0814, 0.9624]], "relaxed_in": "r²SCAN", "starting_structure": "a calculated one from the Materials Project"}, "ground_state": {"method": "r²SCAN", "program": "our DFT code", "energy_above_hull_meV_per_atom": 0, "magnetic_order": "none"}, "notes_on_the_results": {"notes": ["The remaining notes are on the crystal's structure and ground state.", "In r²SCAN, a gap as narrow as this crystal's is often half the real one, or less."]}, "run_times": {"this_property": ["Our DFT code, r²SCAN single point with Bader charges (52 atoms, 32 k-points): 1.7 min on 16 vCPUs (Intel Xeon)."]}}